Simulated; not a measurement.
{"material": "GaN with Ca on 16.7% of the cation sites and Zr on 16.7% of the cation sites, stress-free", "wanted": "its permittivity, stiffness and piezoelectric constants", "series": ["GaN with 8 X on cation sites and 8 Zr on cation sites, in a cell of 48 formula units, stress-free: the element X changes", "GaN with 8 Ca on cation sites and 8 X on cation sites, in a cell of 48 formula units, stress-free: the element X changes", "GaN with n Ca on cation sites and n Zr on cation sites, in a cell of 48 formula units, stress-free: the number n changes"], "method": "Plane-wave PAW DFT in our DFT code, at 0 K, in a neutral periodic cell of 48 formula units, Ga32Ca8Zr8N48, with a smooth cutoff centred at 570 eV (510 in HSE06). Structures were searched with the learned potential PET-MAD, and relaxed on the forces of r²SCAN+rVV10. The cations are in one fixed quasi-random arrangement. The cell's a and c are relaxed, and it keeps its hexagonal shape. Values in r²SCAN, PBEsol, LDA and HSE06 are each relaxed again in that functional, on its own lattice. Gaps are between the last filled and the first empty level on four k-points that include Γ, after a search for lower electronic states. Optical permittivities and Born charges are by perturbation theory, on k-points that our DFT code refines. The ions' harmonic response, the stiffness and the Berry phases are by finite differences on a shifted 2×2×2 k-mesh, and in HSE06 on those four points.", "definitions": "Permittivities are relative and at fixed strain, stiffnesses are at fixed field, and piezoelectric constants are the proper ones. All are those of one domain, with no part from moving walls, hopping defects or a change of phase. Axis 3 is c, from a cation to the anion that it bonds along c, and the tensors are averaged about it. d33f = e33/C33 and e31f = e31 − e33·C13/C33 are a clamped film's, kt² = e33²/(e33² + ε₀·ε33·C33), and the sound speed is the longitudinal one at open circuit. The effective polar frequency is that at which one vibration with all the Born charges' strength would give the ions' part of the permittivity. The shifts are means along axis 3, for a field or a strain along it, and linearity is tested only there. Coordinations are Hoppe's effective ones.", "known_errors": ["Mean errors of r²SCAN+rVV10 against measurements at room temperature, with marks that were set beforehand: undoped wurtzites' stiffness, 5% on 15 values (mark 10%); undoped wurtzites' piezoelectric constants, 17% on 6 values (mark 20%); undoped wurtzites' static permittivity, 8% on 5 values (mark 15%); d33 in wurtzite alloys other than AlScN, 57% on 4 values (mark 30%), which misses; their gain in d33, 37% on 6 changes with doping (mark 50%); wurtzites' optical permittivity, 12% on 11 values (mark 10%) and 37% on 5 changes with doping (mark 50%), which misses.", "For GaN alone, the sizes were off by these amounts: static permittivity +0 to +1% (2 values); stiffness −2 to +5% (5 values); optical permittivity +1% (1 value).", "Most alloys' measured values are films' or resonators', and laboratories differ by up to about half, so that error may not all be the method's. Strained films, GaN's piezoelectric constants and hosts other than AlN, GaN and ZnO weren't checked against measurements.", "Against denser k-meshes, in three alloys, the semilocal permittivities, stiffnesses and e33 moved by 0.2% at most, and the shears' e by under 2%.", "In 8 polar cells VASP, along our DFT code's patterns of shifts, differed on average by 12.6% in the ions' part of ε33, 1.2% in e33 and 0.3% in C33.", "In 12 nitride alloys, the standard deviation between two or three quasi-random arrangements was 0 to 8% in e33, 1 to 12% in d33f and 0 to 5% in ε33."], "phases": {"wurtzite": {"static_permittivity_33": {"r²SCAN+rVV10": 14.35, "r²SCAN": 14.63, "PBEsol": 15.21, "LDA": 14.66, "HSE06": 14.45}, "static_permittivity_11": {"r²SCAN+rVV10": 11.59, "r²SCAN": 11.64, "PBEsol": 12.26, "LDA": 11.94, "HSE06": 11.13}, "optical_permittivity_33": {"r²SCAN+rVV10": 6.06, "r²SCAN": 6.03, "PBEsol": 6.66, "LDA": 6.55, "HSE06": 5.59}, "optical_permittivity_11": {"r²SCAN+rVV10": 5.96, "r²SCAN": 5.93, "PBEsol": 6.53, "LDA": 6.43, "HSE06": 5.5}, "e33_C_per_m2": {"r²SCAN+rVV10": 1.5, "r²SCAN": 1.37, "PBEsol": 1.48, "LDA": 1.62, "HSE06": 1.34}, "e31_C_per_m2": {"r²SCAN+rVV10": -0.61, "r²SCAN": -0.59, "PBEsol": -0.59, "LDA": -0.64, "HSE06": -0.6}, "e15_C_per_m2": {"r²SCAN+rVV10": -0.31, "r²SCAN": -0.28, "PBEsol": -0.3, "LDA": -0.33, "HSE06": -0.28}, "d33_pm_per_V": {"r²SCAN+rVV10": 12.8, "r²SCAN": 11.5, "PBEsol": 13.4, "LDA": 14.5, "HSE06": 11.0}, "d31_pm_per_V": {"r²SCAN+rVV10": -5.6, "r²SCAN": -5.1, "PBEsol": -5.8, "LDA": -6.3, "HSE06": -4.9}, "d15_pm_per_V": {"r²SCAN+rVV10": -4.9, "r²SCAN": -4.4, "PBEsol": -5.0, "LDA": -5.3, "HSE06": -4.0}, "d33f_pm_per_V": {"r²SCAN+rVV10": 6.94, "r²SCAN": 6.37, "PBEsol": 7.24, "LDA": 7.57, "HSE06": 6.15}, "e31f_C_per_m2": {"r²SCAN+rVV10": -1.4, "r²SCAN": -1.28, "PBEsol": -1.37, "LDA": -1.53, "HSE06": -1.27}, "thickness_coupling_kt2_percent": {"r²SCAN+rVV10": 7.6, "r²SCAN": 6.3, "PBEsol": 7.4, "LDA": 8.6, "HSE06": 6.0}, "C33_GPa": {"r²SCAN+rVV10": 216, "r²SCAN": 215, "PBEsol": 204, "LDA": 214, "HSE06": 218}, "C11_GPa": {"r²SCAN+rVV10": 242, "r²SCAN": 240, "PBEsol": 231, "LDA": 245, "HSE06": 247}, "C12_GPa": {"r²SCAN+rVV10": 126, "r²SCAN": 121, "PBEsol": 119, "LDA": 130, "HSE06": 122}, "C13_GPa": {"r²SCAN+rVV10": 113, "r²SCAN": 108, "PBEsol": 108, "LDA": 118, "HSE06": 108}, "C44_GPa": {"r²SCAN+rVV10": 64, "r²SCAN": 65, "PBEsol": 61, "LDA": 63, "HSE06": 68}, "sound_speed_along_c_km_per_s": {"r²SCAN+rVV10": 6.63, "r²SCAN": 6.61, "PBEsol": 6.45, "LDA": 6.56, "HSE06": 6.63}, "gap_eV": {"r²SCAN+rVV10": 1.7, "r²SCAN": 1.71, "PBEsol": 1.32, "LDA": 1.46, "HSE06": 2.5}, "lattice_constants_A": {"r²SCAN+rVV10": [3.356, 5.291], "r²SCAN": [3.363, 5.307], "PBEsol": [3.356, 5.292], "LDA": [3.325, 5.24], "HSE06": [3.362, 5.301]}, "what_explains_them_in_r²SCAN+rVV10": {"c_over_a": 1.577, "mean_u": 0.3861, "least_and_most_buckling_of_a_column_A": [0.31, 0.75], "volume_per_cation_site_A3": 25.8, "density_g_per_cm3": 5.302, "by_element": {"Ga": {"coordination": 3.9, "bond_A": 1.963, "bader_charge_e": 1.63, "born_charge_11_33_e": [2.73, 2.81], "shift_against_N_pm_per_MV_per_cm": 0.33, "shift_against_N_pm_per_percent_of_strain": 0.7}, "Ca": {"coordination": 4.0, "bond_A": 2.289, "bader_charge_e": 1.45, "born_charge_11_33_e": [2.19, 2.31], "shift_against_N_pm_per_MV_per_cm": 0.52, "shift_against_N_pm_per_percent_of_strain": 2.67}, "Zr": {"coordination": 4.0, "bond_A": 2.069, "bader_charge_e": 2.27, "born_charge_11_33_e": [3.81, 4.11], "shift_against_N_pm_per_MV_per_cm": 0.49, "shift_against_N_pm_per_percent_of_strain": 2.03}, "N": {"coordination": 3.6, "bond_A": 1.998, "bader_charge_e": -1.7, "born_charge_11_33_e": [-2.82, -2.94]}}, "largest_shear_stress_that_the_held_shape_leaves_GPa": 0.9, "effective_polar_frequency_11_33_per_cm": [490, 420], "ions'_part_of_the_permittivity_33": {"linear": 8.29, "between fields of ±1 MV/cm": 8.31}, "with_the_ions_clamped": {"e33_C_per_m2": -0.82, "C33_GPa": 348}, "ions'_part_of_e33_C_per_m2": {"linear": 2.31, "between strains of ±0.5%": 2.31}}}}, "changes": {"from": "GaN, stress-free", "the wurtzite phase's static permittivity along c": {"r²SCAN+rVV10": 3.81, "r²SCAN": 4.0, "PBEsol": 4.02, "LDA": 3.96, "HSE06": 4.17, "methods_agree_on_the_sign": "yes"}, "the wurtzite phase's e33, in C/m²": {"r²SCAN+rVV10": 0.71, "r²SCAN": 0.64, "PBEsol": 0.73, "LDA": 0.81, "HSE06": 0.57, "methods_agree_on_the_sign": "yes"}, "the wurtzite phase's d33 with its plane clamped, in pm/V": {"r²SCAN+rVV10": 4.98, "r²SCAN": 4.55, "PBEsol": 5.28, "LDA": 5.59, "HSE06": 4.23, "methods_agree_on_the_sign": "yes"}, "the wurtzite phase's thickness coupling kt², in %": {"r²SCAN+rVV10": 6.0, "r²SCAN": 4.9, "PBEsol": 5.9, "LDA": 6.9, "HSE06": 4.4, "methods_agree_on_the_sign": "yes"}, "the wurtzite phase's C33, in GPa": {"r²SCAN+rVV10": -188, "r²SCAN": -184, "PBEsol": -178, "LDA": -195, "HSE06": -183, "methods_agree_on_the_sign": "yes"}}, "r²SCAN+rVV10_structure_of_the_wurtzite_phase": {"cell_A": [[10.067, 0.0, 0.0], [0.0, 11.624, 0.0], [0.0, 0.0, 10.582]], "fractional_positions": {"Ga": "0.9980 0.0102 0.9963; 0.1686 0.2417 0.0010; 0.0023 0.1568 0.2491; 0.9941 0.0076 0.5039; 0.1551 0.2579 0.5031; 0.9968 0.1715 0.7488; 0.1619 0.4152 0.7456; 0.9865 0.6710 0.2623; 0.1587 0.9287 0.2578; 0.9923 0.4969 0.5145; 0.9899 0.6689 0.7418; 0.1606 0.9193 0.7484; 0.3300 0.1658 0.2617; 0.5082 0.4062 0.2617; 0.5106 0.2489 0.5016; 0.3345 0.4973 0.0160; 0.5034 0.7410 0.9966; 0.5134 0.9233 0.2615; 0.5184 0.7530 0.5041; 0.5067 0.9039 0.7460; 0.8351 0.2445 0.9926; 0.6714 0.1574 0.2590; 0.6749 0.9973 0.5060; 0.8345 0.2443 0.5043; 0.6723 0.1656 0.7411; 0.8313 0.4115 0.7453; 0.6581 0.4947 0.9970; 0.8351 0.9228 0.2599; 0.6790 0.4997 0.5066; 0.8299 0.7563 0.5103; 0.6730 0.6646 0.7461; 0.8420 0.9270 0.7479", "Ca": "0.1635 0.4048 0.2384; 0.3383 0.9950 0.0023; 0.3412 0.0023 0.4843; 0.3288 0.1588 0.7328; 0.5066 0.4182 0.7458; 0.3353 0.6812 0.7631; 0.6670 0.0039 0.9882; 0.8170 0.7603 0.9822", "Zr": "0.9943 0.4969 0.9832; 0.1469 0.7577 0.0103; 0.1566 0.7538 0.4959; 0.5020 0.2540 0.0068; 0.3393 0.6731 0.2349; 0.3306 0.4948 0.4925; 0.8325 0.4076 0.2495; 0.6732 0.6670 0.2513", "N": "0.9964 0.9982 0.1880; 0.1654 0.2187 0.1827; 0.9969 0.1684 0.4363; 0.1480 0.4225 0.4511; 0.0039 0.0105 0.6867; 0.1398 0.2627 0.6848; 0.0024 0.1744 0.9370; 0.1747 0.4133 0.9539; 0.9781 0.5170 0.1799; 0.1504 0.7553 0.2122; 0.9831 0.6585 0.4476; 0.1376 0.9171 0.4369; 0.9953 0.5009 0.7041; 0.1385 0.7585 0.6858; 0.0042 0.6611 0.9260; 0.1467 0.9154 0.9359; 0.3379 0.9963 0.2309; 0.5056 0.2439 0.2085; 0.3293 0.2035 0.4421; 0.5206 0.4165 0.4466; 0.3340 0.9633 0.6981; 0.5216 0.2385 0.6770; 0.3347 0.1834 0.9476; 0.4913 0.4237 0.9644; 0.3577 0.4998 0.2097; 0.5121 0.7613 0.1889; 0.3427 0.6747 0.4380; 0.5332 0.9036 0.4391; 0.3101 0.4981 0.6790; 0.5271 0.7473 0.6795; 0.3234 0.6649 0.9973; 0.5058 0.8844 0.9257; 0.6727 0.0006 0.2063; 0.8363 0.2383 0.1839; 0.6742 0.1635 0.4420; 0.8369 0.4116 0.4456; 0.6730 0.9993 0.6922; 0.8354 0.2501 0.6882; 0.6719 0.1903 0.9249; 0.8196 0.4106 0.9388; 0.6637 0.4915 0.1895; 0.8365 0.7594 0.2059; 0.6771 0.6623 0.4446; 0.8382 0.9180 0.4479; 0.6961 0.5104 0.6833; 0.8330 0.7565 0.6968; 0.6423 0.6447 0.9317; 0.8556 0.9360 0.9238"}}, "run_times": ["one phase's search with PET-MAD, and its r²SCAN+rVV10 relaxations in our DFT code, 2 runs (96 atoms): 200 to 273 s each on 8 vCPUs (AMD EPYC).", "r²SCAN+rVV10 relaxations and responses to fields and strains, for 1 phase, in our DFT code (96 atoms): 151 s on one H200.", "the phases relaxed again in r²SCAN, in our DFT code, with steps from PET-MAD (96 atoms): 67 s on 8 vCPUs (AMD EPYC).", "r²SCAN relaxations and responses to fields and strains, for 1 phase, in our DFT code (96 atoms): 94 s on one H200.", "the phases relaxed again in PBEsol, in our DFT code, with steps from PET-MAD (96 atoms): 52 s on 8 vCPUs (AMD EPYC).", "PBEsol relaxations and responses to fields and strains, for 1 phase, in our DFT code (96 atoms): 73 s on one H200.", "the phases relaxed again in LDA, in our DFT code, with steps from PET-MAD (96 atoms): 56 s on 8 vCPUs (AMD EPYC).", "LDA relaxations and responses to fields and strains, for 1 phase, in our DFT code (96 atoms): 67 s on one H200.", "HSE06 relaxations and responses to fields and strains, for 1 phase, in our DFT code (96 atoms): 241 s on one H200."]}